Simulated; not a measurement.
{"formula": "HgCr2(P2O7)2", "space_group": "P-1", "property": "orbital make-up of the electronic states", "method": {"name": "r²SCAN+U (U = 1 eV on Cr), with Löwdin's projections of the states", "program": "our DFT code", "known_error": "In our tests on eleven compounds of Cr to Ni, VASP's U, which acts on other orbitals than our DFT code's, gave the d states 1 to 9 points more of the valence edge, in one made the lowest empty state another band's, and moved the d states' centre up by up to 0.4 eV and the anion's p down by up to 0.6 in the five where those were compared, while another choice of orbitals often changes a share by 10 to 60% of itself."}, "notes": ["Our DFT code projects the states on free atoms' orbitals, made orthogonal by Löwdin's method, and our own script averages over energy, so counts and shares are approximate.", "A shell's centre is the mean energy of the middle 80% of its filled states, over all its element's atoms, and its marks are the means around their 10% and 90% points. Its count includes its share of the bonds, so a formally empty shell has one too.", "What a shell has below the lowest energy that is counted, as in the 2s bands of N, O and F, is left out, so its count can be short.", "Energies are from the valence-band top, and states are counted down to −12 eV, or −17 for Hg 5d. A shell may have gaps between its marks, so its centre is a mean and needn't be a level. Weight in a distant band can pull a mark far out, and the centre too.", "The U lowers the filled states of the shell that it acts on and raises the empty ones, so these figures depend on its size.", "The shares of the highest filled and the lowest empty state are means over any states that are degenerate with them. Those within 0.3 eV can differ, since a flatter band nearby can outweigh that state.", "These states are calculated without spin–orbit coupling, which would split Hg 5d.", "The remaining notes are on the crystal's structure and ground state.", "In our tests on oxides, the gap in r²SCAN with a U missed measured ones by 0.5 eV on average, and was about as often too wide as too narrow.", "r²SCAN+U can choose the wrong magnetic order, or give one to a crystal that really has none."], "caution": "Some of these results are doubtful; see the notes after them.", "structure": {"cell": {"a": 4.818, "b": 6.854, "c": 7.948, "alpha": 91.81, "beta": 93.12, "gamma": 105.8}, "sites": [["Hg", "1a", 0, 0, 0], ["Cr", "1b", 0, 0, 0.5], ["Cr", "1e", 0.5, 0.5, 0], ["P", "2i", 0.0257, 0.6349, 0.755], ["P", "2i", 0.3836, 0.762, 0.3054], ["O", "2i", 0.1201, 0.8185, 0.6544], ["O", "2i", 0.1384, 0.3112, 0.0896], ["O", "2i", 0.1747, 0.894, 0.306], ["O", "2i", 0.2093, 0.5348, 0.3519], ["O", "2i", 0.2693, 0.5507, 0.8104], ["O", "2i", 0.3733, 0.1905, 0.5618], ["O", "2i", 0.466, 0.7458, 0.1221]], "relaxed_in": "r²SCAN+U (U = 1 eV on Cr)", "starting_structure": "a guess, made by putting other elements into another crystal's structure, and relaxing or resizing it with learned potentials"}, "values": {"filled_shells": {"Hg 5d": {"electrons_per_atom": 9.9, "centre_eV": -6.12, "lower_mark_eV": -7.5, "upper_mark_eV": -4.5}, "Cr 3d": {"electrons_per_atom": 4.0, "centre_eV": -2.53, "lower_mark_eV": -6.4, "upper_mark_eV": -0.4}, "P 3p": {"electrons_per_atom": 1.1, "centre_eV": -6.35, "lower_mark_eV": -9.8, "upper_mark_eV": -3.0}, "O 2p": {"electrons_per_atom": 5.0, "centre_eV": -4.06, "lower_mark_eV": -7.9, "upper_mark_eV": -1.6}}, "shares_within_0.3_eV_of_the_valence_band_top_percent": {"Cr 3d": 54, "O 2p": 42, "P 3p": 1, "the rest": 3}, "shares_within_0.3_eV_of_the_conduction_band_bottom_percent": {"O 2p": 18, "Cr 3d": 14, "Hg 5d": 3, "P 3p": 1, "the rest": 64}, "shares_of_the_highest_filled_state_percent": {"Cr 3d": 50, "O 2p": 46, "P 3p": 1, "the rest": 3}, "shares_of_the_lowest_empty_state_percent": {"O 2p": 16, "Cr 3d": 13, "Hg 5d": 3, "P 3p": 1, "the rest": 67}}, "ground_state": {"method": "r²SCAN+U", "program": "our DFT code", "energy_above_hull_meV_per_atom": 0, "magnetic_order": "antiferromagnetic"}, "notes_on_the_results": {"notes": ["The rest of the states lies in shells that aren't named, such as most elements' outer s, or in no orbital, as between the atoms. At the conduction-band bottom it is so large that the named shells are a poor description. Most metals' empty p shells aren't projected on, so their neighbours' counts and shares take in part of that weight."]}, "run_times": {"this_property": ["Our DFT code, r²SCAN+U single point with density of states (42 atoms, 54 k-points, 432-point k-mesh for the density of states, spin-polarised): 5.6 min on 16 vCPUs (Intel Xeon)."]}}